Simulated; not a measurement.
{"formula": "Ti6Bi2As", "space_group": "P-62m", "property": "Bader charges", "method": {"name": "r²SCAN, with Bader's analysis of the density", "program": "our DFT code", "known_error": "In our tests on over 100 crystals, our DFT code's and VASP's mean charges of an element differed by 0.01 e in the median, and by about 0.3 e at most, in perchlorates, where our DFT code's match a calculation with all the electrons."}, "notes": ["A Bader charge is not an oxidation state: in a salt it's usually smaller, and in an alloy it also counts how the atoms share the space.", "Our own script averages the atoms' charges, and gives any maximum of the density on a bond between two like atoms of a non-metal or metalloid to those atoms.", "Electrons between the atoms, as in an electride, count as an atom's unless the density has a maximum there.", "The values leave out spin–orbit coupling."], "structure": {"cell": {"a": 7.265, "c": 3.674}, "sites": [["Ti", "3f", 0.2388, 0, 0], ["Ti", "3g", 0.6308, 0, 0.5], ["Bi", "2c", "1/3", "2/3", 0], ["As", "1b", 0, 0, 0.5]], "relaxed_in": "r²SCAN", "starting_structure": "a calculated one from the Alexandria database"}, "values": {"mean_charges_e": {"Ti": 0.93, "Bi": -1.65, "As": -2.27}, "mean_basin_volumes_Å3": {"Ti": 13.5, "Bi": 31.9, "As": 23.5}}, "ground_state": {"method": "r²SCAN", "program": "our DFT code", "energy_above_hull_meV_per_atom": 30, "magnetic_order": "none"}, "run_times": {"this_property": ["Our DFT code, r²SCAN single point with Bader charges (9 atoms, 686 k-points): 50 s on 4 vCPUs (AMD EPYC)."]}}